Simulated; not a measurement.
{"formula": "Sr6CaZr(BO3)6", "space_group": "R-3", "property": "electric field gradients and quadrupole couplings", "method": {"name": "r²SCAN", "program": "dft", "known_error": "In our tests on 74 crystals, 83 quadrupole couplings of various elements lay typically 10% from the measured ones, and within 25% four times in five, though small ones can be far off."}, "notes": ["The gradients are for atoms at rest. Vzz is the tensor's principal value of largest size. A coupling is the size of eQVzz/h, for the isotope's tabulated quadrupole moment Q (Stone, IAEA, INDC(NDS)-0833, 2021). A site's number counts its element's sites in the structure's order.", "The remaining notes are on the crystal's structure and ground state.", "The gap in r²SCAN is typically 20 to 30% too narrow, by our tests."], "caution": "Some of these results are doubtful; see the notes after them.", "values": {"sites": {"Sr": {"Vzz_1e21_V_per_m2": -6.14, "asymmetry": 0.86, "isotope": "87Sr", "quadrupole_coupling_size_MHz": 45.3, "highest_NQR_line_MHz": 7.07}, "Ca": {"Vzz_1e21_V_per_m2": -1.04, "asymmetry": 0.0, "isotope": "43Ca", "quadrupole_coupling_size_MHz": 1.03, "highest_NQR_line_MHz": 0.221}, "Zr": {"Vzz_1e21_V_per_m2": 3.72, "asymmetry": 0.0, "isotope": "91Zr", "quadrupole_coupling_size_MHz": 15.8, "highest_NQR_line_MHz": 4.75}, "B": {"Vzz_1e21_V_per_m2": 2.65, "asymmetry": 0.37, "Vzz_axis": "at 89° to its shortest bond (to O)", "isotope": "11B", "quadrupole_coupling_size_MHz": 2.6, "highest_NQR_line_MHz": 1.33}, "O1": {"Vzz_1e21_V_per_m2": -5.82, "asymmetry": 0.45, "isotope": "17O", "quadrupole_coupling_size_MHz": 3.6, "highest_NQR_line_MHz": 1.04}, "O2": {"Vzz_1e21_V_per_m2": -6.1, "asymmetry": 0.62, "isotope": "17O", "quadrupole_coupling_size_MHz": 3.77, "highest_NQR_line_MHz": 1.06}, "O3": {"Vzz_1e21_V_per_m2": -5.12, "asymmetry": 0.96, "isotope": "17O", "quadrupole_coupling_size_MHz": 3.17, "highest_NQR_line_MHz": 0.843}}}, "structure": {"cell": {"a": 12.3, "c": 9.351}, "sites": [["Sr", "18f", 0.0365, 0.4663, 0.3135], ["Ca", "3a", 0, 0, 0], ["Zr", "3b", 0, 0, 0.5], ["B", "18f", 0.0597, 0.1968, 0.2371], ["O", "18f", 0.0058, 0.2639, 0.1908], ["O", "18f", 0.0355, 0.8673, 0.153], ["O", "18f", 0.045, 0.16, 0.3818]], "relaxed_in": "r²SCAN", "starting_structure": "a calculated one from the Materials Cloud three-dimensional crystals database, as copied in the data set Massive Atomic Diversity"}, "ground_state": {"method": "r²SCAN", "program": "dft", "energy_above_hull_meV_per_atom": 0, "magnetic_order": "none"}, "notes_on_the_results": {"notes": ["By Löwdin's projections, B's p orbital along the axis of Vzz holds 0.55 electrons, and the two across it 0.65 each on average. These counts move charge from anions to cations, so they compare only between sites with like neighbours, and to about 0.03 electron. So small an imbalance says little about the gradient.", "Where the asymmetry is near 1, Vzz's sign and axis say little."]}, "run_times": {"this_property": ["r²SCAN single point with electric field gradients (32 atoms, 100 k-points): 7 s on 16 vCPUs (AMD EPYC).", "r²SCAN single point (32 atoms, 100 k-points): 10 s on 16 vCPUs (AMD EPYC).", "Together these used 4.5 vCPU-minutes."]}}